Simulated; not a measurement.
{"formula": "La5Cu5O13", "space_group": "P4/m", "property": "altermagnetism and spin splitting", "method": {"name": "r²SCAN", "program": "dft", "known_error": "Its classing of a given order agreed with a second analysis for all 137 antiferromagnets in our tests, so it is as sure as the calculated order and structure."}, "notes": ["These values belong to the calculated collinear order, which may well not be the real one, and another order would have others.", "The remaining notes are on the crystal's structure and ground state.", "Without a U, r²SCAN can turn an insulating oxide or halide with moments into a metal.", "r²SCAN can give a metal moments that are too large, or that the real one lacks, and can choose the wrong order."], "values": {"is_altermagnet": false, "largest_spin_moment_within_a_sphere_μB": 0.63}, "structure": {"cell": {"a": 8.507, "c": 3.868}, "sites": [["La", "1a", 0, 0, 0], ["La", "4j", 0.2219, 0.3661, 0], ["Cu", "1d", 0.5, 0.5, 0.5], ["Cu", "4k", 0.0793, 0.6692, 0.5], ["O", "1c", 0.5, 0.5, 0], ["O", "4j", 0.0778, 0.6733, 0], ["O", "4k", 0.1055, 0.2085, 0.5], ["O", "4k", 0.2674, 0.5493, 0.5]], "relaxed_in": "r²SCAN", "starting_structure": "a calculated one from the Materials Project"}, "ground_state": {"method": "r²SCAN", "program": "dft", "energy_above_hull_meV_per_atom": 18, "magnetic_order": "antiferromagnetic"}, "notes_on_the_results": {"notes": ["In the calculated order, spins are parallel out to 3.18 Å, and opposed in all of the Cu1–Cu2 pairs at 3.86 Å and in all of the Cu1–Cu1 pairs at 3.87 Å. An element's sites are numbered as they come in the structure. The real crystal's pattern can be another.", "It isn't an altermagnet, since a translation takes one spin's atoms to the other's, which makes the two spins' bands the same at every k-point. None of the orders that were searched is one.", "The remaining notes are on the crystal's structure and ground state.", "The crystal's relaxation began in space group P2/m with 23 atoms in the primitive cell, and ended within 0.03 Å of the higher symmetry of space group P4/m."]}}